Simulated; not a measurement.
{"formula": "Sc2Te3", "space_group": "Fddd", "property": "point defect", "of": {"defect": "Sm on Sc's site", "site": ["Sc", "16g", 0.125, 0.125, 0.3746]}, "method": {"name": "HSE06 supercell at one k-point, with the atoms relaxed from where r²SCAN+rVV10 left them after a search in PBEsol, and corrected for its size, with r²SCAN+rVV10's changes of energy in a larger supercell of 120 atoms, with the 4f electrons of Sm held in the core, as many as Sm³⁺ has", "program": "VASP 6.6.1, with our DFT code for the band gap and the permittivities, and pydefect 0.10.1 for the correction", "known_error": "This sort of defect wasn't checked systematically, but donors' levels deeper than 0.1 eV were 0.3 eV from measured ones on average, and anion vacancies' 0.5 eV; any level at which the 4f shell of Sm gains or loses an electron is missing, and so is any charge that needs one; those tests had no larger supercell and no relaxation in the hybrid."}, "notes": ["The 4f electrons of Sm are held in the core, so any band edge, level or trapping that they would bring is left out.", "An electron that might trap itself beside it wasn't sought. Only the nearest neighbours are listed, so longer bonds may be left out. An element's sites are numbered in the order in which the structure lists them.", "The remaining notes are on the crystal's structure and ground state.", "With spin–orbit coupling a gap in r²SCAN+rVV10 is usually too narrow, so it needn't be nearer the real one than the gap without."], "caution": "Some of these results are doubtful; see the notes after them.", "structure": {"origin_choice": 2, "cell": {"a": 8.255, "b": 11.661, "c": 24.681}, "sites": [["Sc", "16g", 0.125, 0.125, 0.0428], ["Sc", "16g", 0.125, 0.125, 0.3746], ["Te", "16e", 0.378, 0.125, 0.125], ["Te", "32h", 0.1247, 0.3749, 0.5419]], "relaxed_in": "r²SCAN+rVV10", "starting_structure": "a measured one from the Crystallography Open Database"}, "values": {"host_band_gap_eV": 0.61, "stable_charges": [0], "transition_levels": []}, "ground_state": {"method": "r²SCAN+rVV10", "program": "our DFT code", "energy_above_hull_meV_per_atom": 0, "magnetic_order": "none"}, "notes_on_the_results": {"notes": ["Charges from +2 to −2 were calculated, in a supercell of 60 atoms whose images lie 11.7 Å apart. There, at one mean-value k-point, away from Γ, VASP relaxed 54 defect structures with PBEsol, and then, with r²SCAN+rVV10, the best at each charge that the defect held. A relaxation stops, often at its first step in the second functional, once it is predicted to gain under 4 meV more in the first or 8 meV in the second, and that gain is counted. One that runs out of steps may have up to 50 meV left. The size correction (after Kumagai and Oba) uses a static permittivity of 22 to 23 by axis, from our DFT code's perturbation theory with r²SCAN. That functional gives this crystal a direct gap of only 0.26 eV, so the permittivity is a rough one, from a coarse k-mesh that avoids the points of high symmetry. Each of two sites of Sc had its own search through the charges. The numbers here are for the site Sc2, on which the defect costs least in r²SCAN+rVV10, to within 0.1 eV, in mid-gap.", "VASP then relaxed the perfect cell and one of the defect's structures in HSE06, on the same lattice but without dispersion forces. The perfect cell's atoms moved by up to 0.02 Å, which gained 0.02 eV, and the defect's structures were given the same moves beforehand. The valence-band top is the perfect cell's highest level, moved by r²SCAN's step from its k-point to the true top. The gap of 0.61 eV is HSE06's by our DFT code on r²SCAN's structure, plus the 0.01 eV by which relaxing widened it at the cell's k-point. Spin–orbit coupling is left out, and may narrow that gap by up to a few tenths of an eV.", "With r²SCAN+rVV10, VASP also relaxed the states that are stable or nearly so in a larger supercell, of 120 atoms whose images lie 16.0 Å apart, and corrected them likewise. That changed their energies by −0.04 eV at 0. HSE06 wasn't run in that cell, and its energies at those charges are given the same changes.", "The defect is neutral at every Fermi level, with no level found in the gap. No positive state was found to be stable in the gap. No negative state was found to be stable in the gap.", "Counting from the valence-band top, the study from r²SCAN+rVV10's energies, in HSE06's gap of 0.60 eV on r²SCAN's structure, has no level in the gap.", "At a charge of 0, it has 6 Te at 2.99 to 3.04 Å, where Sc had 6 Te at 2.89 to 2.92 Å.", "The defect's own relaxation in HSE06 gained 0.00 eV at 0.", "The levels on the other site are only for information, and are from r²SCAN+rVV10's energies in the first supercell, counted from HSE06's valence-band top. On Sc1 it costs 0.04 eV more in mid-gap, and has no level in the gap.", "Another form of this crystal is 1 meV per atom lower, so this one may be unstable to a distortion that this supercell can't hold.", "The remaining notes are on the crystal's structure and ground state.", "In r²SCAN+rVV10, a gap as narrow as this crystal's is often half the real one, or less."]}, "run_times": {"this_property": ["Our DFT code, r²SCAN single point (20 atoms, 25 k-points): 12 s on 4 vCPUs (AMD EPYC).", "Our DFT code, r²SCAN single point (20 atoms, 96 k-points): 12 s on 16 vCPUs (AMD EPYC).", "Our DFT code, r²SCAN single point with band energies, 2 runs (20 atoms, 48 k-points): 14 s (bands at 18 k-points) and 26 s (bands at 63 k-points) on 16 vCPUs (AMD EPYC).", "Our DFT code, HSE06 single point with band energies, 2 runs (20 atoms, 32 k-points): 2.6 min (bands at 4 k-points) and 3.7 min (bands at 1 k-point) on 32 vCPUs (AMD EPYC).", "Our DFT code, r²SCAN single point with band energies (20 atoms, 32 k-points, bands at 4 k-points): 3 s on one H100 GPU.", "Our DFT code, r²SCAN DFPT permittivity and Born charges with their ground state (20 atoms, 15 k-points): 76 s on one H100 GPU.", "Our DFT code, r²SCAN DFPT Γ-point phonons with their ground state (20 atoms, 15 k-points): 39 min on 16 vCPUs (AMD EPYC).", "pydefect, finite-size charge corrections, 48 runs: 2 to 4 s each on 4 vCPUs (AMD EPYC), summing to 1.9 min.", "Its runs, timed or not, include those on the perfect crystal, and the semilocal search for the defect's structures."]}}